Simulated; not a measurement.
{"formula": "HfAu4Zn5", "space_group": "P4/mmm", "property": "electric field gradients and quadrupole couplings", "method": {"name": "r²SCAN", "program": "dft", "known_error": "These runs use's own PAW data, which differ from the ground state's."}, "notes": ["The gradients are for atoms at rest. Vzz is the tensor's principal value of largest size. A coupling is the size of eQVzz/h, for the isotope's tabulated quadrupole moment Q (Stone, IAEA, INDC(NDS)-0833, 2021). A site's number counts its element's sites in the structure's order.", "Spin–orbit coupling is left out, which can move the gradients at and beside Hf and Au. In our tests it moved some heavy elements' by next to nothing, and Bi's in Bi₂Se₃ by over half."], "caution": "Some of these results are doubtful; see the notes after them.", "values": {"sites": {"Hf": {"Vzz_1e21_V_per_m2": 10.9, "asymmetry": 0.0, "isotope": "177Hf", "quadrupole_coupling_size_MHz": 888, "highest_NQR_line_MHz": 190}, "Au1": {"Vzz_1e21_V_per_m2": -3.45, "asymmetry": 0.0, "Vzz_axis": "along c", "isotope": "197Au", "quadrupole_coupling_size_MHz": 45.7, "highest_NQR_line_MHz": 22.8}, "Au2": {"Vzz_1e21_V_per_m2": -1.48, "asymmetry": 0.0, "Vzz_axis": "along c", "isotope": "197Au", "quadrupole_coupling_size_MHz": 19.5, "highest_NQR_line_MHz": 9.77}, "Zn1": {"Vzz_1e21_V_per_m2": null}, "Zn2": {"Vzz_1e21_V_per_m2": -1.52, "asymmetry": 0.0, "isotope": "67Zn", "quadrupole_coupling_size_MHz": 4.49, "highest_NQR_line_MHz": 1.35}, "Zn3": {"Vzz_1e21_V_per_m2": -0.01}}}, "structure": {"cell": {"a": 3.156, "c": 16.081}, "sites": [["Hf", "1a", 0, 0, 0], ["Au", "2g", 0, 0, 0.2076], ["Au", "2g", 0, 0, 0.4023], ["Zn", "1d", 0.5, 0.5, 0.5], ["Zn", "2h", 0.5, 0.5, 0.1138], ["Zn", "2h", 0.5, 0.5, 0.3054]], "relaxed_in": "r²SCAN", "starting_structure": "a calculated one from the Alexandria database"}, "ground_state": {"method": "r²SCAN", "program": "dft", "energy_above_hull_meV_per_atom": 83, "magnetic_order": "none"}, "notes_on_the_results": {"notes": ["In 10²¹ V/m², Vzz comes out as −0.13 (asymmetry 0.00) at Zn1. That isn't given as a value, since it changes much with the k-points.", "By Löwdin's projections in the DFT code, Au1's d orbitals hold 9.78 electrons, and dxy + dx²−y² − (dxz + dyz)/2 − dz² is +0.02, with z along the axis of Vzz; Au2's d orbitals hold 9.79 electrons, and dxy + dx²−y² − (dxz + dyz)/2 − dz² is 0.00, with z along the axis of Vzz. These counts move charge from anions to cations, so they compare only between sites with like neighbours, and to about 0.03 electron. A positive imbalance makes Vzz more positive, but uneven p orbitals, which aren't counted, often outweigh it.", "The gradient at Au1 and Au2 is less sure than the known error says. Those of linear gold(I) were 11 to 38% too small, and those of square-planar gold(III) up to 1.9 mm/s off, most of all where the measured one is near zero.", "At Hf, Zn2 and Zn3, a coarser mesh of k-points may change the gradient by up to a quarter, or by 0.04 × 10²¹ V/m² where it is small.", "At Zn3 the asymmetry comes out as 0.00, and 67Zn's coupling and highest NQR line as 0.041 and 0.012 MHz. Only Vzz is given as a value, and it shows only that the gradient is near zero, since in a metal so small a one may be mostly the k-mesh's noise."]}, "run_times": {"this_property": ["r²SCAN single point with electric field gradients (10 atoms, 2,592 k-points): 3.9 min on 4 vCPUs (Intel Xeon).", "r²SCAN single point with electric field gradients on a coarser k-mesh as a check (10 atoms, 1,176 k-points): 36 s on 4 vCPUs (Intel Xeon).", "r²SCAN single point (10 atoms, 576 k-points): 50 s on 4 vCPUs (Intel Xeon).", "Together these used 21 vCPU-minutes."]}}